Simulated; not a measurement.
{"formula": "RbZn(HSeO3)2Cl", "space_group": "P2/c", "property": "point defect", "of": {"defect": "Li on Zn's site"}, "method": {"name": "r²SCAN supercell at one k-point, searched from several starting structures in PBEsol, corrected for its size, and set against HSE06's band edges", "program": "VASP 6.6.1, with our DFT code for the band edges and the permittivity, and pydefect 0.10.1 for the correction", "known_error": "Twenty-four acceptors' levels were 0.26 eV from measured ones on average, and mostly too deep; formation energies were 0.5 eV off for Schottky and Frenkel pairs, nearly all in halides, and a like calculation of neutral oxygen vacancies was 0.8 eV off."}, "notes": ["Charges from +3 to −1 were calculated, in a supercell of 104 atoms whose images lie 12.3 Å apart. There, at one mean-value k-point, away from Γ, VASP relaxed 19 defect structures with PBEsol, and then, with r²SCAN, the best at each charge that the defect held. A relaxation stops, often at its first step in the second functional, once it is predicted to gain under 4 meV more in the first or 8 meV in the second, and that gain is counted. One that runs out of steps may have up to 50 meV left. The size correction (after Kumagai and Oba) uses a static permittivity of 4.5 to 8.0 by axis.", "Only the nearest neighbours are listed, so longer bonds may be left out.", "The remaining notes are on the crystal's structure and ground state.", "The gap in r²SCAN is typically 20 to 30% too narrow, by our tests."], "caution": "Some of these results are doubtful; see the notes after them.", "structure": {"cell": {"a": 6.426, "b": 6.157, "c": 10.733, "beta": 103.28}, "sites": [["Rb", "2e", 0, 0.1628, 0.25], ["Zn", "2f", 0.5, 0.5605, 0.25], ["H", "4g", 0.0687, 0.341, 0.589], ["Se", "4g", 0.2954, 0.311, 0.9886], ["Cl", "2f", 0.5, 0.9338, 0.25], ["O", "4g", 0.0326, 0.2155, 0.926], ["O", "4g", 0.2463, 0.4523, 0.1157], ["O", "4g", 0.3135, 0.491, 0.3835]], "relaxed_in": "r²SCAN", "starting_structure": "a measured one from the Crystallography Open Database"}, "values": {"stable_charges": null, "transition_levels": null, "formation_energy_with_fermi_level_at_valence_band_top_eV": null, "formation_energy_with_fermi_level_in_mid_gap_eV": null}, "ground_state": {"method": "r²SCAN", "program": "our DFT code", "energy_above_hull_meV_per_atom": 0, "magnetic_order": "none"}, "notes_on_the_results": {"notes": ["The band edges are HSE06's, by our DFT code, 5.9 eV apart. Aligned by the mean electrostatic potential, HSE06's valence-band top lies 0.60 eV below r²SCAN's, and its conduction-band bottom 0.39 eV above r²SCAN's, whose gap is 4.92 eV with the supercell's settings. Unless it is said below, a deep level stays put while those edges move, so its depth changes by that edge's shift.", "The defect's levels aren't settled, since at a charge of +3 a run didn't finish or didn't settle.", "The study goes on without counting those runs of the defect, so none of the numbers below is settled. As the Fermi level rises through the gap, the defect's charge goes from +2 to 0, then −1. (+2/0) isn't settled: it comes out 0.10 eV above the valence-band top and 5.80 eV below the conduction-band bottom, but would move towards the trapped hole's level by as much as that one is too deep, divided by its change of charge. The crossing (+2/−1) doesn't depend on that, and lies 0.61 eV above the valence-band top. (0/−1) lies 1.63 eV above the valence-band top and 4.27 eV below the conduction-band bottom: its hole traps itself on and around one Cl (one with 1 Li and 2 Rb neighbours). That comes from the closed shell's own orbital, counted from the band edge, which avoids the self-interaction that spreads such a carrier. This level moves with that edge, so HSE06's shift is no part of its depth. A missing state could only deepen the acceptor level.", "At a charge of −1, it has 4 O at 2.06 to 2.12 Å and 1 Cl at 2.48 Å, where Zn had 4 O at 2.02 to 2.11 Å and 1 Cl at 2.30 Å. At a charge of +2, with one unpaired electron and 89% of the atoms' spin on two O, it has 3 O at 1.88 to 2.05 Å and 1 Cl at 2.30 Å, where Zn had 4 O at 2.02 to 2.11 Å and 1 Cl at 2.30 Å (of which 1 O is now 2.47 Å away), and lies 0.4 Å off the site, and 2 O atoms have moved 1.3 to 1.7 Å off their sites, and two O have formed a bond of 1.32 Å. At a charge of 0 the defect has the trapped hole. 52% of its orbital is on one Cl, with 41% on one O nearby. The Cl's bond to Li, of 2.48 Å, shortens by 0.04 Å, and its 2 bonds to Rb, of 3.39 Å, lengthen by between 0.00 and 0.65 Å. The Cl moves 0.34 Å out of the plane of those three. Of the atoms that hold it, one Cl and one O close from 3.57 to 2.56 Å.", "Formation energy, not settled: −0.13 eV with the Fermi level in mid-gap (0.98 eV at the valence-band top and −3.08 eV at the conduction-band bottom), under the conditions of growth that favour the defect most, with chemical potentials, counted from the elements at 0 K, of −3.39 eV for Li and −2.59 eV for Zn, in equilibrium with Cl₂ gas at 1000 K and 1 bar, solid LiHSeO₃ from the Materials Project and solid RbHSeO₃ from Alexandria. Where the energy is below zero, the defect would form until it had moved the Fermi level.", "At a charge of 0 the defect can capture an electron from the conduction-band bottom, which frees 4.27 eV. Its luminescence isn't settled, since its levels aren't, so these numbers are only for information. The atoms then move, by 6.1 amu^½ Å in mass-weighted distance, and give 1.70 eV to phonons, so the emission peaks at 2.57 eV. Of that relaxation, 0.32 eV is the correction for the cell's size, mostly for the ions' polarisation beyond it. The motion and its forces are only those within the cell. By the forces that set off that motion, the phonons' mean energy is 53 meV, and so the Huang–Rhys factor is 32. That makes the band 0.70 eV wide at half its height in the cold, and 0.80 eV at 300 K. The two states' parabolas cross 0.97 eV up, which is the classical barrier to capture without light. Any error in HSE06's gap passes into these energies.", "At a charge of +3 at least one starting structure didn't settle, or rearranged the whole cell, and is left out."]}, "run_times": {"this_property": ["Our DFT code, r²SCAN single point (26 atoms, 24 k-points): 14 s on 4 vCPUs (Intel Xeon).", "Our DFT code, HSE06 single point with band energies (26 atoms, 12 k-points, bands at 1 k-point): 61 s on 16 vCPUs (Intel Xeon).", "Our DFT code, r²SCAN single point with band energies (26 atoms, 48 k-points, bands at 4 k-points): 13 s on 16 vCPUs (Intel Xeon).", "Our DFT code, r²SCAN DFPT Γ-point phonons, permittivity and Born charges with their ground state (26 atoms, 24 k-points, further k-points of its own for the field's response): 77 s on 16 vCPUs (Intel Xeon).", "pydefect, finite-size charge corrections, 29 runs: 2 to 5 s each on 4 vCPUs, summing to 86 s.", "Its runs, timed or not, include those on the perfect crystal, and any on an element, but not those behind its hull of competing phases."]}}